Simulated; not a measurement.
{"formula": "AuBi", "space_group": "Fm-3m", "property": "Mössbauer parameters", "of": {"nucleus": "197Au"}, "method": {"name": "r²SCAN+rVV10", "program": "dft", "known_error": "In our tests on ten salts, and no alloy, its splittings missed the measured ones by 0.4 mm/s on average, and by as much where they were small."}, "notes": ["The parameters are for atoms at rest. They are calculated with harder PAW data than usual. Velocities are for the γ ray of 77.3 keV.", "The line was fitted to shifts from −1.47 to +2.45 mm/s, so one outside that range may be further off.", "The values leave out spin–orbit coupling."], "structure": {"cell": {"a": 5.849}, "sites": [["Au", "4a", 0, 0, 0], ["Bi", "4b", 0.5, 0.5, 0.5]], "relaxed_in": "r²SCAN+rVV10", "starting_structure": "a calculated one from the Alexandria database"}, "values": {"sites": {"Au": {"isomer_shift_mm_per_s": null, "quadrupole_splitting_mm_per_s": 0}}}, "ground_state": {"method": "r²SCAN+rVV10", "program": "dft", "energy_above_hull_meV_per_atom": 34, "magnetic_order": "none"}, "notes_on_the_results": {"notes": ["At Au the isomer shift comes out as +4.06 mm/s.", "By Löwdin's projections, Au's d orbitals hold 9.66 electrons. These counts move charge from anions to cations, so they compare only between sites with like neighbours, and to about 0.03 electron.", "The isomer shift is against a source in Pt, from the density at the nucleus by a straight line that is fitted to the measured shifts of 12 sites. It misses those by nearly a fifth of their range, so the shift isn't given as a value.", "The remaining notes are on the crystal's structure and ground state.", "The crystal lies 34 meV per atom above another structure of this formula, one from Alexandria in space group P6_3/mmc."]}, "run_times": {"this_property": ["r²SCAN+rVV10 single point with electric field gradients, 2 runs (2 atoms, 800 eV cutoff): 25 s (20×20×20 k-mesh) and 42 s (27×27×27 k-mesh) on 4 vCPUs (Intel Xeon).", "r²SCAN+rVV10 single point (2 atoms, 16×16×16 k-mesh): 8 s on 4 vCPUs (Intel Xeon).", "Together these used 5.0 vCPU-minutes."]}}